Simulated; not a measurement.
{"formula": "Cd3ZnO4", "space_group": "P-43m", "property": "elastic stiffness", "method": {"name": "r²SCAN, from the stresses under strains of about 1% with the atoms relaxed, at 0 K", "program": "dft", "known_error": "In our tests of r²SCAN on semiconductors and insulators without moments, the bulk modulus was typically 6% from the measured one (167 crystals), and the shear modulus 4%, mostly too high (57)."}, "notes": ["The constants are the independent ones, in Voigt's notation.", "The first three moduli are a polycrystal's, as Hill's means of Reuss's and Voigt's bounds, and they give the sound speeds and the Debye temperature. The hydrostatic bulk modulus is a single crystal's, in the limit of zero pressure. The minimum conductivity is Cahill's estimate of what vibrations alone would carry in the same solid fully disordered, at high temperature, and isn't the crystal's.", "An elastically stable crystal can still have unstable vibrations.", "The remaining notes are on the crystal's structure and ground state.", "The gap of an oxide of Zn, Cd, In or tetravalent Sn in r²SCAN is often half the real one."], "caution": "Some of these results are doubtful; see the notes after them.", "structure": {"cell": {"a": 4.935}, "sites": [["Cd", "3c", 0, 0.5, 0.5], ["Zn", "1a", 0, 0, 0], ["O", "4e", 0.2317, 0.2317, 0.2317]], "relaxed_in": "r²SCAN", "starting_structure": "a calculated one from the Alexandria database"}, "values": {"bulk_modulus_GPa": 117, "shear_modulus_GPa": 20.1, "young_modulus_GPa": 57.1, "poisson_ratio": 0.42, "elastically_stable": true, "elastic_constants_GPa": {"C11": 129, "C12": 111, "C44": 34.0}, "density_g_per_cm3": 6.45, "hydrostatic_bulk_modulus_GPa": 117, "bulk_modulus_bounds_GPa": [117, 117], "shear_modulus_bounds_GPa": [16.2, 24.1], "universal_anisotropy_index": 2.4, "bulk_over_shear_modulus": 5.81, "young_moduli_along_x_y_z_GPa": [26.8, 26.8, 26.8], "linear_compressibilities_along_x_y_z_per_TPa": [2.85, 2.85, 2.85], "longitudinal_sound_speed_km_per_s": 4.73, "transverse_sound_speed_km_per_s": 1.77, "mean_sound_speed_km_per_s": 2.01, "debye_temperature_K": 242, "minimum_lattice_thermal_conductivity_W_per_m_K": 0.75}, "ground_state": {"method": "r²SCAN", "program": "dft", "energy_above_hull_meV_per_atom": 85, "magnetic_order": "none"}, "notes_on_the_results": {"notes": ["The crystal is so anisotropic that its polycrystal's shear modulus, and what follows from that, is only a rough guide.", "The remaining notes are on the crystal's structure and ground state.", "Another structure of this formula, one from Alexandria in space group Pmn2_1, lies 22 meV per atom below the crystal."]}, "run_times": {"this_property": ["r²SCAN relaxation in a fixed cell for the elastic constants, 2 runs (8 atoms, 14×14×14 k-mesh, 5 steps): 2.2 to 2.5 min each on 16 vCPUs (AMD EPYC)."]}}